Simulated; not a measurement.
{"material": "amorphous SiO₂/largely crystalline HfO₂ with an oxide layer of 50% Ga and 50% Sc, at 3.6×10¹⁴ cations/cm²", "family": "thinner and thicker dipole layers between amorphous silica and largely crystalline hafnia", "design": {"dopant": "Sc", "codopant": "Ga", "share": 50, "cations": 4}, "added_cations_1e14_per_cm2": {"Ga": 1.81, "Sc": 1.81}, "method": "Learned potentials made this structure. NEP89 quenched the two films, and PET-MAD relaxed them, and then, with every mass set to 25 u, melted the middle of the stack at 5000 K, held it at 3200 K for 4.5 ps, cooled it to 1400 K in 9 ps and then to 100 K, and relaxed it. r²SCAN at 500 eV (PAW, Γ point, dipole correction) then relaxed it for up to 12 steps, towards 0.12 eV/Å. Atoms tagged 0 stayed where the potentials put them, and those tagged 2 moved as one body. The undoped stacks' and crystalline oxides' values were calculated beforehand in the DFT code, with the same PAW files. A threshold shift is the vacuum step of a blank, which is the same stack with a layer of HfO₂, less this stack's. The blank's layer has as many cations as this one. What HSE06 adds to the blank is taken from a blank with eight. No cell was tested for whether bonds still join the silica to the hafnia.", "check_against_measurements": "At this dose the method failed its check. With La, Al and Y, mean shifts from the blank were 0.165 V off, where predicting no shift gives 0.166, though the three came out in the measured order. From the stack with no layer, which wasn't the check's zero, they were 0.05 V off. The measured values were interpolated or scaled from other doses, and the other elements and quantities are unchecked at this one. No measured shift was compared for Ga. Measured with Sc alone, in other stacks: −0.05 V for a whole film of its oxide, with fixed charge taken out (Adachi et al., ECS Transactions 11(4), 157, 2007).", "limits": "There is no silicon channel, gate metal or fixed charge, and the layer was put at the interface by hand. The potentials have no explicit long-range electrostatics. PET-MAD's energies favour large dipoles more than r²SCAN's do, so it probably exaggerates differences between layers. The slab's free faces can set its gap. The melt's height is fixed by an assumed volume for each oxide, which the added thickness mostly repeats.", "note": "This is one small glass. Its step scatters from glass to glass by 0.6 to 1.2 V, depending on the layer, so only the mean of many is a prediction. A state's shares are as the DFT code divides it among the atoms, and another division would give other shares.", "zero_of_the_shifts": "The blank only adds HfO₂ to HfO₂, which should shift nothing, yet its vacuum step lies 0.21 ± 0.05 V from that of the stack with no layer, for an unknown cause. So the zero of these shifts is unsure by about that much, and those from the blank were mostly more negative than the measured ones. This layer's mean shift is negative from the blank and positive from the stack with no layer, so the calculation doesn't show which way it moves a threshold.", "threshold_shift_of_all_cells_V": {"mean": -0.055, "standard_error": 0.077, "cells": 127, "mean_from_the_stack_with_no_layer": 0.153}, "r2SCAN": {"vacuum_step_hafnia_less_silica_eV": -1.919, "slab_gap_eV": 4.037, "highest_filled_state_shares": {"Si": 0.04, "O": 0.95, "Hf": 0.0, "Sc": 0.0, "Ga": 0.01}, "lowest_empty_state_shares": {"Si": 0.01, "O": 0.42, "Hf": 0.5, "Sc": 0.01, "Ga": 0.05}, "threshold_shift_V": -0.016, "largest_force_left_eV_per_angstrom": 0.044, "dopants": {"Ga": {"effective_coordination_number": 4.12, "oxygen_bond_angstrom": 1.866, "share_of_its_oxygens_on_Si": 0.5, "share_of_its_oxygens_on_Hf": 0.62}, "Sc": {"effective_coordination_number": 4.82, "oxygen_bond_angstrom": 2.108, "share_of_its_oxygens_on_Si": 0.18, "share_of_its_oxygens_on_Hf": 0.91}}, "Si_O_Si_bridges": 44, "oxygens_on_one_Si": 8, "O_O_bonds": 0}, "structure_from_the_learned_potentials": {"cell_angstrom": [10.5, 10.5, 27.0], "elements": "Si O O O O Si Si O O O Si O Si O O Si Si O Si Si O O O O O O O Si O O Si O O O O O O O Si O Si Si O O Si O Si O O O O Si O O O O Si O O O Si O O Si O O Si O O Si Si Si O Hf Hf O O O O O O O O Hf O Hf O O O O O Hf O Hf O Hf O O O O O Hf Hf O O Hf Hf O O O O O Hf Hf O O O O Hf Hf O O O O Hf Hf O O O O Hf Hf O O Hf Hf O Hf Hf O O O Hf O Sc O O O O Ga O Sc Ga O", "tags": "0000010110110111001010101011001011000011011001010110110111100001101001002212221211111122212121211221211122121112221111221221121112222221122122111111111111", "positions_angstrom": [[2.89, 8.423, 5.71], [7.888, 6.806, 6.059], [8.286, 2.009, 7.037], [9.665, 8.575, 5.562], [4.387, 8.602, 5.135], [9.985, 1.936, 12.602], [6.776, 9.222, 8.592], [4.126, 3.34, 9.73], [0.926, 2.518, 13.16], [8.072, 8.752, 7.728], [10.047, 8.433, 10.709], [0.274, 7.066, 10.047], [1.938, 3.24, 6.778], [7.162, 10.335, 9.68], [8.078, 5.442, 13.382], [9.275, 6.322, 9.72], [1.843, 8.073, 8.252], [3.144, 2.26, 6.298], [10.106, 9.612, 13.633], [1.388, 6.0, 6.252], [6.066, 1.92, 10.505], [4.971, 0.527, 5.545], [6.86, 6.235, 15.875], [1.742, 9.541, 5.353], [0.236, 5.004, 12.74], [8.966, 5.626, 8.247], [8.941, 5.19, 10.845], [9.142, 4.739, 12.409], [0.643, 9.047, 7.71], [0.4, 2.81, 6.473], [0.488, 0.86, 9.918], [2.182, 4.626, 6.015], [4.263, 7.559, 11.434], [8.898, 3.136, 12.684], [7.006, 9.18, 5.3], [5.868, 2.868, 5.99], [1.496, 6.551, 7.784], [10.315, 5.756, 5.955], [4.057, 4.817, 14.383], [5.754, 8.159, 9.426], [8.16, 8.385, 6.134], [6.128, 0.324, 10.883], [6.665, 0.04, 12.37], [10.125, 0.452, 6.083], [8.85, 5.644, 6.623], [2.019, 1.453, 9.972], [0.329, 9.528, 6.173], [2.741, 8.382, 9.623], [4.987, 1.571, 8.049], [10.139, 1.612, 11.049], [2.705, 4.398, 13.613], [9.874, 1.693, 7.054], [0.26, 9.773, 10.142], [4.652, 10.108, 10.662], [2.157, 7.042, 5.275], [8.909, 8.959, 14.567], [4.327, 8.542, 10.181], [1.971, 3.845, 11.082], [8.591, 7.793, 10.167], [5.635, 9.435, 7.465], [4.702, 1.822, 6.456], [6.578, 3.609, 8.351], [3.113, 8.473, 7.327], [1.488, 3.969, 12.625], [9.484, 0.635, 13.398], [1.97, 3.516, 8.362], [2.537, 3.017, 9.796], [10.328, 1.296, 8.539], [8.047, 4.34, 6.159], [5.49, 2.645, 9.176], [7.188, 3.207, 6.881], [5.518, 9.542, 5.852], [3.488, 2.156, 20.037], [10.488, 0.685, 21.43], [5.27, 7.559, 16.466], [6.984, 2.155, 20.042], [5.233, 4.643, 21.807], [5.239, 7.084, 21.858], [5.231, 8.775, 18.17], [5.24, 9.892, 21.803], [5.138, 0.765, 17.577], [6.895, 8.811, 16.226], [8.746, 8.803, 18.059], [3.332, 10.073, 17.802], [10.478, 3.474, 16.293], [8.914, 7.666, 16.273], [10.485, 4.683, 19.85], [10.482, 7.406, 20.045], [10.493, 9.934, 19.846], [1.847, 5.98, 17.535], [1.741, 9.889, 21.801], [5.339, 2.136, 16.043], [3.485, 4.684, 19.852], [3.527, 4.706, 17.67], [10.486, 2.158, 20.044], [6.995, 4.924, 17.704], [1.751, 8.859, 18.29], [3.486, 7.404, 20.047], [8.734, 4.643, 21.806], [8.695, 6.098, 17.776], [6.99, 7.402, 20.039], [1.593, 2.157, 16.681], [8.799, 2.215, 16.639], [5.204, 6.074, 17.856], [1.74, 1.831, 21.854], [3.489, 0.685, 21.428], [3.148, 9.732, 14.56], [8.732, 7.087, 21.865], [5.347, 3.519, 18.026], [1.691, 0.897, 18.224], [8.68, 3.552, 18.189], [3.492, 9.929, 19.847], [6.986, 5.936, 21.434], [8.734, 3.273, 20.332], [3.416, 3.092, 16.299], [5.11, 8.621, 14.284], [5.046, 5.805, 13.535], [1.183, 9.865, 13.977], [6.985, 0.687, 21.433], [8.736, 8.523, 20.33], [10.412, 0.978, 16.264], [1.734, 4.639, 21.806], [8.74, 9.896, 21.798], [10.346, 6.216, 15.874], [10.494, 5.017, 17.614], [1.736, 8.52, 20.33], [8.636, 0.831, 18.073], [1.741, 3.57, 18.207], [2.638, 7.712, 14.07], [5.234, 1.836, 21.86], [5.235, 3.275, 20.332], [5.239, 8.521, 20.331], [1.73, 7.081, 21.86], [6.987, 9.932, 19.849], [10.481, 5.935, 21.436], [6.948, 10.195, 17.735], [7.243, 3.613, 16.02], [1.737, 3.273, 20.33], [3.483, 5.934, 21.437], [10.024, 8.655, 12.296], [8.734, 1.836, 21.859], [6.987, 4.68, 19.851], [0.038, 10.064, 17.775], [2.68, 0.495, 16.02], [1.65, 7.204, 15.908], [4.859, 0.689, 14.668], [5.245, 3.691, 14.56], [0.212, 8.622, 16.366], [7.189, 0.998, 15.918], [4.231, 7.397, 13.159], [3.435, 8.6, 16.303], [6.616, 10.074, 14.266], [6.793, 4.922, 14.524], [3.753, 5.703, 15.744]]}, "structure_after_r2SCAN": {"cell_angstrom": [10.5, 10.5, 27.0], "elements": "Si O O O O Si Si O O O Si O Si O O Si Si O Si Si O O O O O O O Si O O Si O O O O O O O Si O Si Si O O Si O Si O O O O Si O O O O Si O O O Si O O Si O O Si O O Si Si Si O Hf Hf O O O O O O O O Hf O Hf O O O O O Hf O Hf O Hf O O O O O Hf Hf O O Hf Hf O O O O O Hf Hf O O O O Hf Hf O O O O Hf Hf O O O O Hf Hf O O Hf Hf O Hf Hf O O O Hf O Sc O O O O Ga O Sc Ga O", "tags": "0000010110110111001010101011001011000011011001010110110111100001101001002212221211111122212121211221211122121112221111221221121112222221122122111111111111", "positions_angstrom": [[2.89, 8.423, 5.71], [7.888, 6.806, 6.059], [8.286, 2.009, 7.037], [9.665, 8.575, 5.562], [4.387, 8.602, 5.135], [9.92, 1.951, 12.562], [6.776, 9.222, 8.592], [4.115, 3.335, 9.742], [0.854, 2.532, 13.136], [8.072, 8.752, 7.728], [10.013, 8.435, 10.685], [0.249, 7.063, 10.054], [1.938, 3.24, 6.778], [7.159, 10.343, 9.667], [8.008, 5.457, 13.341], [9.251, 6.333, 9.709], [1.843, 8.073, 8.252], [3.144, 2.26, 6.298], [10.004, 9.619, 13.587], [1.388, 6.0, 6.252], [6.054, 1.924, 10.498], [4.971, 0.527, 5.545], [6.734, 6.23, 15.781], [1.742, 9.541, 5.353], [0.163, 5.012, 12.7], [8.966, 5.626, 8.247], [8.889, 5.197, 10.814], [9.071, 4.748, 12.372], [0.643, 9.047, 7.71], [0.4, 2.81, 6.473], [0.48, 0.862, 9.917], [2.182, 4.626, 6.015], [4.29, 7.526, 11.365], [8.829, 3.145, 12.646], [7.006, 9.18, 5.3], [5.868, 2.868, 5.99], [1.496, 6.551, 7.784], [10.315, 5.756, 5.955], [3.979, 4.809, 14.304], [5.762, 8.151, 9.408], [8.16, 8.385, 6.134], [6.11, 0.328, 10.85], [6.636, 0.024, 12.332], [10.125, 0.452, 6.083], [8.85, 5.644, 6.623], [2.015, 1.447, 9.984], [0.329, 9.528, 6.173], [2.729, 8.394, 9.62], [4.987, 1.571, 8.049], [10.108, 1.635, 11.016], [2.618, 4.421, 13.554], [9.874, 1.693, 7.054], [0.25, 9.778, 10.155], [4.639, 10.107, 10.616], [2.157, 7.042, 5.275], [8.781, 8.988, 14.501], [4.328, 8.538, 10.139], [1.916, 3.852, 11.048], [8.56, 7.803, 10.133], [5.635, 9.435, 7.465], [4.702, 1.822, 6.456], [6.578, 3.609, 8.351], [3.113, 8.473, 7.327], [1.408, 3.977, 12.576], [9.415, 0.65, 13.347], [1.97, 3.516, 8.362], [2.526, 3.012, 9.791], [10.328, 1.296, 8.539], [8.047, 4.34, 6.159], [5.482, 2.654, 9.171], [7.188, 3.207, 6.881], [5.518, 9.542, 5.852], [3.365, 2.184, 19.923], [10.365, 0.713, 21.316], [5.141, 7.556, 16.364], [6.861, 2.183, 19.927], [5.11, 4.67, 21.692], [5.116, 7.112, 21.743], [5.104, 8.786, 18.06], [5.117, 9.92, 21.689], [5.016, 0.768, 17.477], [6.779, 8.802, 16.136], [8.616, 8.815, 17.961], [3.211, 10.081, 17.69], [10.36, 3.477, 16.18], [8.782, 7.661, 16.188], [10.362, 4.711, 19.736], [10.359, 7.434, 19.93], [10.37, 9.962, 19.731], [1.732, 5.982, 17.39], [1.618, 9.917, 21.687], [5.213, 2.121, 15.938], [3.362, 4.712, 19.737], [3.41, 4.715, 17.56], [10.363, 2.186, 19.929], [6.873, 4.931, 17.593], [1.633, 8.868, 18.176], [3.363, 7.432, 19.933], [8.611, 4.671, 21.691], [8.574, 6.104, 17.673], [6.867, 7.43, 19.924], [1.48, 2.159, 16.568], [8.684, 2.217, 16.532], [5.085, 6.083, 17.769], [1.617, 1.859, 21.739], [3.366, 0.713, 21.314], [3.067, 9.731, 14.464], [8.609, 7.115, 21.75], [5.23, 3.527, 17.91], [1.576, 0.909, 18.11], [8.567, 3.56, 18.078], [3.369, 9.957, 19.732], [6.863, 5.964, 21.32], [8.611, 3.301, 20.218], [3.298, 3.106, 16.189], [5.015, 8.586, 14.218], [4.984, 5.778, 13.451], [1.077, 9.841, 13.953], [6.862, 0.715, 21.318], [8.613, 8.55, 20.215], [10.299, 0.976, 16.162], [1.611, 4.667, 21.691], [8.617, 9.924, 21.683], [10.22, 6.218, 15.763], [10.375, 5.015, 17.491], [1.612, 8.548, 20.215], [8.523, 0.841, 17.967], [1.617, 3.582, 18.092], [2.554, 7.702, 13.952], [5.111, 1.864, 21.746], [5.112, 3.303, 20.218], [5.116, 8.549, 20.216], [1.607, 7.109, 21.745], [6.864, 9.96, 19.734], [10.358, 5.963, 21.321], [6.83, 10.202, 17.63], [7.143, 3.617, 15.914], [1.614, 3.301, 20.216], [3.36, 5.962, 21.323], [9.944, 8.642, 12.271], [8.611, 1.863, 21.745], [6.864, 4.708, 19.736], [-0.084, 10.073, 17.664], [2.589, 0.514, 15.91], [1.515, 7.216, 15.788], [4.763, 0.658, 14.568], [5.141, 3.664, 14.467], [0.077, 8.608, 16.284], [7.068, 0.993, 15.83], [4.154, 7.367, 13.078], [3.31, 8.605, 16.199], [6.536, 10.041, 14.214], [6.682, 4.921, 14.422], [3.69, 5.713, 15.652]]}, "run_times": ["melt and quench of 2 cells with the learned potential PET-MAD, 64 runs (154 atoms): 1,962 to 5,348 s each on 4 vCPUs (AMD EPYC, Intel Xeon).", "r²SCAN relaxation, 128 runs (154 atoms): 89 to 797 s each on 16 vCPUs (AMD EPYC, Intel Xeon).", "HSE06 single point, 4 runs (154 atoms): 390 to 873 s each on 16 vCPUs (AMD EPYC, Intel Xeon)."]}